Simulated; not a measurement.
{"formula": "Cs2NaGdBr6", "space_group": "Fm-3m", "property": "relaxed structure and formation energy", "method": {"name": "r²SCAN+rVV10", "program": "dft"}, "notes": ["A learned potential took the relaxation's first steps, and DFT finished it. No distortion of lower symmetry was looked for, except any that an order of spins or orbitals brings, so the crystal may be unstable against one.", "The hull is built from a list of measured and predicted phases of these elements, in the same method. Most of those were relaxed by a learned potential and then loosely by DFT, which in a few left the potential's cell as it was.", "Our list of phases has no other structure of this formula, so none was compared.", "The gap of a halide in r²SCAN+rVV10 is typically 25 to 35% too narrow, by our tests.", "r²SCAN+rVV10 can choose the wrong magnetic order, or give one to a crystal that really has none."], "caution": "Some of these results are doubtful; see the notes after them.", "values": {"formation_energy_eV_per_atom": -2.088, "energy_above_hull_meV_per_atom": 0, "cohesive_energy_eV_per_atom": 3.68, "band_gap_eV": 3.6, "gap_is_direct": true, "least_direct_gap_eV": 3.6, "density_g_per_cm3": 4.31, "volume_Å3_per_atom": 35.7, "magnetic_order": "ferromagnetic", "kind_of_order_is_decided_in_this_method": false, "net_moment_μB_per_formula_unit": 7.0, "dimensions_of_bonding": 3, "is_polar": false, "nearest_neighbours_Å": {"Gd–Br": 2.79, "Na–Br": 2.84, "Cs–Br": 3.98}, "neighbours": {"Cs": "12 Br at 3.98 Å [CsBr₁₂ cuboctahedron]", "Na": "6 Br at 2.84 Å [NaBr₆ octahedron]", "Gd": "6 Br at 2.79 Å [GdBr₆ octahedron]", "Br": "1 Gd at 2.79 Å, 1 Na at 2.84 Å and 4 Cs at 3.98 Å"}, "lowest_mixture_of_other_formulas": [{"formula": "Cs3Gd2Br9", "space_group": "R-3c", "share_of_atoms": 0.467, "formation_energy_eV_per_atom": -2.148, "structure_is_by_analogy": true}, {"formula": "Cs3GdBr6", "space_group": "C2/c", "share_of_atoms": 0.333, "formation_energy_eV_per_atom": -2.138, "structure_is_by_analogy": true}, {"formula": "NaBr", "space_group": "Fm-3m", "share_of_atoms": 0.2, "formation_energy_eV_per_atom": -1.8, "structure_is_from": "the Materials Project"}], "energy_above_that_mixture_meV_per_atom": -13}, "measured": ["Measured: density 4.19 g/cm³."], "structure": {"cell": {"a": 11.261}, "sites": [["Cs", "8c", 0.25, 0.25, 0.25], ["Na", "4a", 0, 0, 0], ["Gd", "4b", 0.5, 0.5, 0.5], ["Br", "24e", 0.2519, 0, 0]], "relaxed_in": "r²SCAN+rVV10", "before_relaxation": {"source": "a calculated one from the Open Quantum Materials Database", "space_group": "Fm-3m", "cell": {"a": 11.508}, "sites": [["Cs", "8c", 0.25, 0.25, 0.25], ["Na", "4a", 0, 0, 0], ["Gd", "4b", 0.5, 0.5, 0.5], ["Br", "24e", 0.2553, 0, 0]]}}, "notes_on_the_results": {"notes": ["Another state ties with parallel spins, which are shown by convention.", "Through its 6 Br, Na shares corners with 6 Gd. Through its 6 Br, Gd shares corners with 6 Na. That count leaves out Cs.", "The formation energy is relative to bcc Cs, bcc Na, ferromagnetic hcp Gd and solid Br₂.", "The relaxed crystal is itself among the listed phases, one built by analogy with a form of Cs₂NaYBr₆.", "The magnetic order is undecided, since the lowest states are too close to rank with confidence. The spins lie 8.0 Å or more apart and hardly couple, so they would be paramagnetic at all but the lowest temperatures.", "The band gap is direct, at Γ. Both edges of the gap belong to the minority spin."], "on_the_method": {"known_error": "On compounds with a large volume per atom in our tests, it missed measured formation enthalpies by 0.06 eV per atom and volumes by 1.7% on average. Its competing phases and elements may have used any of our builds. Put on one zero, their energies agreed within 0.13 meV per atom in nine of ten, but about one magnetic run in fifty ended in another state."}}, "run_times": {"relaxation_and_ground_state": ["The learned potential PET-OMat, first guess at the structure, which DFT may not use (10 atoms): 8 s on 4 vCPUs (AMD EPYC).", "r²SCAN+rVV10 single point, 5 runs (spin-polarised): from 8 s (10 atoms, 3×3×3 k-mesh) to 42 s (20 atoms, 16 k-points, light settings) on 4 vCPUs (Intel Xeon), summing to 1.9 min.", "r²SCAN+rVV10 relaxation (10 atoms, 3×3×3 k-mesh, spin-polarised, 6 steps): 50 s on 4 vCPUs (Intel Xeon).", "r²SCAN+rVV10 relaxation, 3 runs (spin-polarised, 2 steps): from 5 s (10 atoms, 5×5×5 k-mesh) to 10 s (20 atoms, 64 k-points) on 16 vCPUs (AMD EPYC), summing to 22 s.", "r²SCAN+rVV10 single point with band energies (10 atoms, 128 k-points, bands at 20 k-points, spin-polarised): 5 s on 16 vCPUs (AMD EPYC).", "r²SCAN+rVV10 single point with band energies (10 atoms, 128 k-points, bands at 2 k-points, spin-polarised): 18 s on 4 vCPUs (AMD EPYC).", "Together these used 20 vCPU-minutes."]}}